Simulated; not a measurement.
{"formula": "TaS2", "space_group": "R3m", "property": "shifts of the vibrations at Γ with pressure", "method": {"name": "harmonic modes at Γ, from force constants by displacements in r²SCAN+rVV10, in cells with 2% less and more volume, with the shape and atoms relaxed, in the same magnetic order", "program": "The DFT code, with our own scripts for the modes and their slopes", "known_error": "In our only test on a metal, Sb, the slope was nearly twice the measured one, while in 14 insulators without moments, half of 62 measured slopes, all under 10 cm⁻¹ per GPa, were met within 0.4."}, "notes": ["A Grüneisen parameter is −d ln ν/d ln V, and a slope is that times the frequency over the bulk modulus, both at zero pressure and 0 K.", "Under 50 cm⁻¹ neither a Grüneisen parameter nor a slope counts as a value, since a small error in the forces can change them much.", "In our tests, two codes' Grüneisen parameters differed by up to 0.15 for lines above 170 cm⁻¹, and mostly by up to 0.4 for those from 90 to 150, and none under 90 was compared. For a line near 90 cm⁻¹ that pressure softens fast, they were −5.9 and −4.4.", "In our tests on 20 non-magnetic metals in r²SCAN, 1.5 times the k-points along each axis changed the highest line's Grüneisen parameter by 3% or less in 18, and by 10 and 14% in the other two.", "The k-points can move a metal's low modes far: in our tests a denser mesh raised one by half in one metal, and made a large imaginary one real in another.", "Wavevectors q are in the reciprocal axes of the conventional cell.", "The values leave out spin–orbit coupling."], "caution": "Some of these results are doubtful; see the notes after them.", "values": {"highest_mode_slope_cm-1_per_GPa": 1.7, "highest_mode_gruneisen_parameter": 0.17, "least_gruneisen_parameter_of_modes_from_50_cm-1": 0.17, "modes": [{"frequency_cm-1": 26, "symmetry": "E", "allowed_in": "Raman and infrared", "gruneisen_parameter": null, "slope_cm-1_per_GPa": null, "kinetic_energy_and_motion": "Ta 75%, S 25%"}, {"frequency_cm-1": 48, "symmetry": "A1", "allowed_in": "Raman and infrared", "gruneisen_parameter": null, "slope_cm-1_per_GPa": null, "kinetic_energy_and_motion": "Ta 76%, S 24%"}, {"frequency_cm-1": 224, "symmetry": "E", "allowed_in": "Raman and infrared", "gruneisen_parameter": 0.44, "slope_cm-1_per_GPa": 2.6, "kinetic_energy_and_motion": "S 75%, Ta 25%; stretches Ta–S"}, {"frequency_cm-1": 235, "symmetry": "E", "allowed_in": "Raman and infrared", "gruneisen_parameter": 0.74, "slope_cm-1_per_GPa": 4.6, "kinetic_energy_and_motion": "S 100%"}, {"frequency_cm-1": 270, "symmetry": "E", "allowed_in": "Raman and infrared", "gruneisen_parameter": 0.28, "slope_cm-1_per_GPa": 2.0, "kinetic_energy_and_motion": "S 100%"}, {"frequency_cm-1": 289, "symmetry": "E", "allowed_in": "Raman and infrared", "gruneisen_parameter": 0.75, "slope_cm-1_per_GPa": 5.8, "kinetic_energy_and_motion": "S 74%, Ta 26%; stretches Ta–S"}, {"frequency_cm-1": 364, "symmetry": "A1", "allowed_in": "Raman and infrared", "gruneisen_parameter": 0.32, "slope_cm-1_per_GPa": 3.0, "kinetic_energy_and_motion": "S 74%, Ta 26%; stretches Ta–S"}, {"frequency_cm-1": 381, "symmetry": "A1", "allowed_in": "Raman and infrared", "gruneisen_parameter": 0.2, "slope_cm-1_per_GPa": 2.0, "kinetic_energy_and_motion": "S 100%; stretches Ta–S"}, {"frequency_cm-1": 387, "symmetry": "A1", "allowed_in": "Raman and infrared", "gruneisen_parameter": 0.47, "slope_cm-1_per_GPa": 4.8, "kinetic_energy_and_motion": "S 76%, Ta 24%; stretches Ta–S"}, {"frequency_cm-1": 396, "symmetry": "A1", "allowed_in": "Raman and infrared", "gruneisen_parameter": 0.17, "slope_cm-1_per_GPa": 1.7, "kinetic_energy_and_motion": "S 100%; stretches Ta–S"}], "bulk_modulus_GPa": 38, "percent_change_of_axes_for_1_percent_of_volume": {"a": 0.12, "c": 0.76}}, "structure": {"cell": {"a": 3.344, "c": 36.002}, "sites": [["Ta", "3a", 0, 0, 0], ["Ta", "3a", 0, 0, 0.166], ["S", "3a", 0, 0, 0.2909], ["S", "3a", 0, 0, 0.4564], ["S", "3a", 0, 0, 0.5423], ["S", "3a", 0, 0, 0.7091]], "relaxed_in": "r²SCAN+rVV10", "starting_structure": "a calculated one from the Materials Project"}, "ground_state": {"method": "r²SCAN+rVV10", "program": "dft", "energy_above_hull_meV_per_atom": 6, "magnetic_order": "ferromagnetic", "kind_of_order_is_decided_in_this_method": false}, "notes_on_the_results": {"notes": ["If it's really a metal, free electrons largely hide the infrared lines.", "Its harmonic spectrum, by frozen waves, has a mode of 73i cm⁻¹ at q = (1/4, 0, 1), so the crystal may distort at 0 K, and all of this is for the undistorted structure. r²SCAN can invent an imaginary mode in a magnetic metal: in our test it gave a stable ferromagnet (hcp Co) a large one, in two programs.", "The remaining notes are on the crystal's structure and ground state.", "The crystal lies 6 meV per atom above another structure of this formula, a measured one (COD 9007815) in space group P6_3/mmc.", "The magnetic order is undecided, since a rougher run with opposed spins, which are slight within the atomic spheres, ended near or below parallel spins and wasn't followed up. DFT often gives a metal weak moments that the real one lacks, so this one's may not be real."]}, "run_times": {"this_property": ["r²SCAN+rVV10 relaxation in a fixed cell, 5 runs (6 atoms, 1,024 k-points, spin-polarised): from 14 s (1 step) to 22 s (4 steps) on 16 vCPUs (AMD EPYC), summing to 92 s.", "r²SCAN+rVV10 finite-difference Γ-point phonons with their ground state, 3 runs (6 atoms, 1,024 k-points, spin-polarised): 7.7 to 9.2 min each on 16 vCPUs (AMD EPYC), summing to 25 min.", "Together these used 7.2 vCPU-hours."]}}